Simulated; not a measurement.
{"formula": "K2Sn2S5", "space_group": "C2/c", "property": "the gap's shift by zero-point motion and by warming, and its slope", "method": {"name": "the gap with temperature, starting from the crystal as relaxed in r²SCAN+rVV10", "program": "VASP 6.6.1; our DFT code; the learned potential PET-OMAD", "settings": {"functional": "r2SCAN"}, "run_in": "r²SCAN", "in_general": "Second-order perturbation theory (Allen, Heine and Cardona, non-adiabatic) shifts the ground state's band edges by PBEsol's or r²SCAN's harmonic phonons, corrected for long polar waves. Thermal expansion comes from a learned potential, which relaxes the crystal itself, and its effect from the ground state's method. Anharmonicity, spin–orbit coupling and excitons are omitted. PBE's zero-point shifts mostly lie within 25% of measured ones (Miglio and others, 2020), and slopes are usually too gentle. A run that names no functional takes r²SCAN where the tool allows that for the crystal, and otherwise PBEsol. In our tests on 15 crystals, r²SCAN's zero-point shifts were 40% over measured ones at the median. PBEsol's shifts are ABINIT's or Quantum ESPRESSO 7.5's, with our own pseudopotentials. r²SCAN's are VASP's, from displaced supercells. Our scripts join the sums and work out α, the expansion, supercells' force constants and, outside ABINIT, the longest waves."}, "caution": "Some of these results are doubtful; see the notes after them.", "structure": {"cell": {"a": 11.04, "b": 7.705, "c": 11.628, "beta": 108.19}, "sites": [["K", "8f", 0.2219, 0.1653, 0.3177], ["Sn", "8f", 0.0934, 0.3419, 0.9416], ["S", "4e", 0, 0.8236, 0.25], ["S", "8f", 0.02, 0.3677, 0.1191], ["S", "8f", 0.1965, 0.0476, 0.0396]], "relaxed_in": "r²SCAN+rVV10", "starting_structure": "a calculated one from the Materials Project"}, "values": {"zero-point_shift_of_the_gap_with_r²SCAN's_phonons_in_meV": null, "shift_of_the_gap_at_300_K_from_the_static_crystal's_with_r²SCAN's_phonons_in_meV": null, "change_of_the_gap_with_temperature_near_300_K_with_r²SCAN's_phonons_in_meV/K": null, "change_of_the_gap_with_temperature_near_300_K_at_a_fixed_lattice_with_r²SCAN's_phonons_in_meV/K": -0.948, "zero-point_shift_of_the_gap_at_a_fixed_lattice_with_r²SCAN's_phonons_in_meV": -213, "shift_of_the_gap_at_300_K_at_a_fixed_lattice_with_r²SCAN's_phonons_in_meV": -402, "band_gap_at_300_K_with_r²SCAN's_phonons_in_eV": null, "Fröhlich_coupling_α_of_the_more_strongly_coupled_carrier_with_r²SCAN's_phonons": 3.1}, "notes_on_the_results": {"notes": ["The gap with temperature, by the non-adiabatic theory of Allen, Heine and Cardona in VASP, with r²SCAN's electrons and harmonic phonons in the ground state's own cell. Between the ground state's band edges this calculation has a gap of 1.92 eV.", "At a fixed lattice, zero-point motion moves the valence edge (at the zone-boundary point k = (1, 0, 0)) by +112 meV and the conduction edge (at Γ) by −101, and so the gap by −213. At 300 K these are +215, −187 and −402 meV.", "For comparison, the long-range field of polar phonons alone would bind a hole by 88 meV (α = 3.1, with ⟨√m⟩² = 1.8 electron masses), and an electron by 51 meV (α = 1.8, with ⟨√m⟩² = 0.6 electron masses). That is Fröhlich's αħω, with ε∞ = 5.1, ε₀ = 10.4 and a mean polar phonon of 28 meV. The Born charges and ε∞ are by perturbation theory in our DFT code, with r²SCAN.", "The phonons' mean energy is 22 meV. The atoms' root mean square displacements along one axis at 0 and 300 K are, in pm: S 5.8 and 12.9; K 6.8 and 16.1; Sn 4.0 and 10.8.", "The thermal expansion is left out, since in the learned potential PET-OMAD, which relaxes the structure in place of DFT, some modes change so steeply with strain that the approximation fails by 300 K, as it does near a soft mode or in a very anharmonic crystal. Taken at face value it gives a mean linear coefficient of 47.3 × 10⁻⁶/K.", "Without the expansion there are no totals. At a fixed lattice, the gap changes by −0.948 meV/K near 300 K.", "The phonons were calculated in one supercell, of 54 atoms and with one wave vector for its electrons, and interpolated to a mesh of 12×12×8, with a correction for longer polar waves. Halving that mesh moves the shifts at 0 and 300 K by 18 and 5 meV, and the slope by 0.06 meV/K. The sum's broadening, of 20 meV, makes the polar phonons' part of the slope a tenth or two too steep."]}, "run_times": {"this_calculation": ["Our DFT code, r²SCAN single point (18 atoms, 36 k-points): 11 s on 4 vCPUs (AMD EPYC).", "Our DFT code, r²SCAN DFPT permittivity and Born charges with their ground state (18 atoms, 36 k-points, 36-point k-mesh for the density and further k-points of its own for the field's response): 25 s on 16 vCPUs (AMD EPYC).", "The learned potential PET-OMAD, relaxation, and quasi-harmonic phonons in supercells (18-atom unit cell): 1.9 min on 16 vCPUs (AMD EPYC)."]}}